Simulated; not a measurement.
{"formula": "Sr2Pt3O8", "space_group": "C2/m", "property": "band gap under pressure", "method": {"name": "r²SCAN, from cells of slightly less and more volume with the shape and atoms relaxed, at 0 K", "program": "dft", "known_error": "In our tests of r²SCAN on nine mostly stiff crystals without moments, the gap's dE/d ln V was on average 1.0 eV from the measured one and its dE/dP 7 meV per GPa, though a soft crystal's error per GPa can be many times that."}, "notes": ["The slopes leave out spin–orbit coupling, which can change them.", "The remaining notes are on the crystal's structure and ground state.", "In our tests on compounds of Rh, Ir, Pd, Pt or Au with oxygen or a halogen, the gap in r²SCAN was typically 30 to 50% narrower than HSE06's, which may itself be too wide."], "structure": {"cell": {"a": 11.575, "b": 6.306, "c": 5.37, "beta": 110.24}, "sites": [["Sr", "4i", 0.2802, 0, 0.8361], ["Pt", "2a", 0, 0, 0], ["Pt", "4h", 0, 0.2529, 0.5], ["O", "4i", 0.091, 0, 0.4016], ["O", "4i", 0.4031, 0, 0.5545], ["O", "8j", 0.1007, 0.2217, 0.8909]], "relaxed_in": "r²SCAN", "starting_structure": "a calculated one from the Alexandria database"}, "values": {"gap_slope_with_pressure_meV_per_GPa": 9.1, "gap_slope_with_log_volume_eV": -1.11, "least_direct_gap_slope_with_log_volume_eV": -1.25, "hydrostatic_bulk_modulus_GPa": 122}, "ground_state": {"method": "r²SCAN", "program": "dft", "energy_above_hull_meV_per_atom": 0, "band_gap_eV": 1.45, "band_gap_with_spin_orbit_eV": 1.5, "magnetic_order": "none"}, "notes_on_the_results": {"notes": ["With 2% less and more volume (steps of 0.02 in ln V), and the shape and atoms relaxed, the pressure changes by +2.55 and −2.33 GPa, which is a bulk modulus of 122 GPa. Each 1% of volume changes a by 0.50%, b by 0.26% and c by 0.22%, and the angles too.", "The r²SCAN gap changes by +22 meV when squeezed and by −23 meV when stretched, so dE/d ln V is −1.11 eV and dE/dP is 9.1 meV per GPa.", "The least direct gap changes by +25 meV when squeezed and by −25 meV when stretched, so its dE/d ln V is −1.25 eV and its dE/dP is 10.2 meV per GPa."]}, "run_times": {"this_property": ["r²SCAN relaxation in a fixed cell, 7 runs (13 atoms, 216 k-points): from 11 s (2 steps) to 17 s (4 steps) on 16 vCPUs, summing to 1.7 min.", "r²SCAN single point with band energies, 3 runs (13 atoms, bands at 66 k-points): from 15 s (60 k-points) to 15 s (48 k-points) on 4 vCPUs (AMD EPYC), summing to 45 s.", "Together these used 30 vCPU-minutes."]}}